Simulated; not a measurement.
{"formula": "K3AlP2", "space_group": "P-1", "property": "point defect", "of": {"defect": "Al vacancy", "site": ["Al", "2i", 0.3491, 0.2213, 0.5748]}, "method": {"name": "HSE06 supercell at one k-point, with the atoms held where r²SCAN+rVV10 left them after a search in PBEsol, and corrected for its size", "program": "VASP 6.6.1, with our DFT code for the band gap and the permittivities, and pydefect 0.10.1 for the correction"}, "notes": ["Charges from +1 to −3 were calculated, in a supercell of 96 atoms whose images lie 12.3 Å apart. There, at one mean-value k-point, away from Γ, VASP relaxed 28 defect structures with PBEsol, and then, with r²SCAN+rVV10, the best at each charge that the defect held. A relaxation stops, often at its first step in the second functional, once it is predicted to gain under 4 meV more in the first or 8 meV in the second, and that gain is counted. One that runs out of steps may have up to 50 meV left. The size correction (after Kumagai and Oba) uses a static permittivity of 8.7 to 13.0 by axis. Of three sites it is on the one that is lowest at a charge of −3, by 1.92 and 2.34 eV in PBEsol. Its other charges were started only there, and on another site its levels may differ. Of the four sites that Al has, only three were calculated.", "At a charge of −1 or above, the vacancy's holes can bond the anions around it in many ways. So further starting structures brought those anions together, or moved one towards the empty site. The most promising new structures, if any, were also relaxed in r²SCAN+rVV10, and count where it finds them clearly lower. A still lower one isn't ruled out.", "Only the nearest neighbours are listed, so longer bonds may be left out."], "caution": "Some of these results are doubtful; see the notes after them.", "structure": {"cell": {"a": 8.789, "b": 11.744, "c": 15.141, "alpha": 72.58, "beta": 73.25, "gamma": 71.86}, "sites": [["K", "2i", 0.0134, 0.3792, 0.0851], ["K", "2i", 0.0092, 0.425, 0.6597], ["K", "2i", 0.0367, 0.0813, 0.2432], ["K", "2i", 0.1552, 0.0842, 0.807], ["K", "2i", 0.1785, 0.9197, 0.4719], ["K", "2i", 0.2809, 0.2485, 0.8818], ["K", "2i", 0.31, 0.7624, 0.1821], ["K", "2i", 0.3222, 0.398, 0.194], ["K", "2i", 0.326, 0.6217, 0.482], ["K", "2i", 0.3371, 0.573, 0.7448], ["K", "2i", 0.4642, 0.9004, 0.6504], ["K", "2i", 0.4796, 0.1075, 0.0874], ["Al", "2i", 0.0927, 0.8574, 0.9912], ["Al", "2i", 0.1399, 0.2669, 0.4462], ["Al", "2i", 0.3434, 0.6114, 0.9904], ["Al", "2i", 0.3491, 0.2213, 0.5748], ["P", "2i", 0.0126, 0.7072, 0.6568], ["P", "2i", 0.0911, 0.6615, 0.1056], ["P", "2i", 0.1363, 0.1286, 0.5918], ["P", "2i", 0.1722, 0.0128, 0.0377], ["P", "2i", 0.2805, 0.7803, 0.8576], ["P", "2i", 0.3422, 0.3688, 0.4307], ["P", "2i", 0.406, 0.4092, 0.9604], ["P", "2i", 0.4954, 0.828, 0.318]], "relaxed_in": "r²SCAN+rVV10", "starting_structure": "a measured one from the Crystallography Open Database"}, "values": {"host_band_gap_eV": 1.41, "stable_charges": [1, -1], "further_charges_may_be_stable": true, "transition_levels": [{"charges": "+1/-1", "above_valence_band_eV": 0.81, "below_conduction_band_eV": 0.6}]}, "ground_state": {"method": "r²SCAN+rVV10", "program": "our DFT code", "energy_above_hull_meV_per_atom": 0, "magnetic_order": "none"}, "notes_on_the_results": {"notes": ["VASP then ran HSE06 on five of the defect's structures and on the perfect cell, with the atoms held. Those are the states that were stable in r²SCAN or might become so, and the hybrid hasn't tested any other charge. The valence-band top is the perfect cell's highest level, moved by r²SCAN's step from its k-point to the true top, and the gap of 1.4 eV is HSE06's by our DFT code.", "As the Fermi level rises through the gap, the defect's charge goes from +1 to −1. (+1/−1) lies 0.81 eV above the valence-band top and 0.60 eV below the conduction-band bottom. It takes more than one electron at once (negative U), and there the charge 0 lies 0.11 eV higher.", "Counting from the valence-band top, the study from r²SCAN+rVV10's energies, in the same gap, has (+1/−1) at 0.71 eV; (−1/−3) at 1.36 eV.", "At a charge of −1, one P atom nearby moves 1.2 Å towards the site, and then has 1 P at 2.28 Å and 1 Al at 2.41 Å, while 3 other P atoms move 0.6 to 1.1 Å. At a charge of +1, one P atom nearby moves 2.1 Å, into the empty site, and then has 2 P at 2.25 Å.", "The study in r²SCAN has these doubts, which the hybrid hasn't tested. With the Fermi level at the valence-band top, P on Al's site and a distant vacancy of P together cost 0.6 eV less, so there this vacancy may turn into such a pair.", "The remaining notes are on the crystal's structure and ground state.", "An estimate puts this formula's other structure higher. It rests on a stored DFT result in our DFT code's r²SCAN, shifted by a fit to the scale of our DFT code's r²SCAN+rVV10. Only the shift depends on a structure that a learned potential relaxed.", "At its size, the gap in r²SCAN+rVV10 is typically 20 to 40% too narrow, by our tests, and can be under half the real one."], "on_the_method": {"known_error": "This sort of defect wasn't checked systematically, but donors' levels deeper than 0.1 eV were 0.3 eV from measured ones on average, and anion vacancies' 0.5 eV."}}, "run_times": {"this_property": ["Our DFT code, r²SCAN single point, 2 runs (48 atoms): 13 s (8 k-points) and 27 s (32 k-points) on 16 vCPUs (AMD EPYC).", "Our DFT code, r²SCAN single point with band energies, 3 runs (48 atoms): from 16 s (8 k-points, bands at 7 k-points) to 35 s (8 k-points, bands at 40 k-points) on 16 vCPUs, summing to 72 s.", "Our DFT code, HSE06 single point (48 atoms, 4 k-points): 3.8 min on 32 vCPUs (Intel Xeon).", "Our DFT code, r²SCAN DFPT Γ-point phonons, permittivity and Born charges with their ground state (48 atoms, 18 k-points, further k-points of its own for the field's response): 13 min on 16 vCPUs (Intel Xeon).", "pydefect, finite-size charge corrections, 35 runs: 2 to 4 s each on 4 vCPUs, summing to 81 s.", "Its runs, timed or not, include those on the perfect crystal, and the semilocal search for the defect's structures."]}}